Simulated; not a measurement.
{"formula": "Ba6AsP3", "space_group": "R3", "property": "refractive index and optical absorption", "method": {"name": "r²SCAN+rVV10 by independent particles, moved to HSE06's gap, without excitons, local fields, phonons or spin–orbit coupling", "program": "dft", "known_error": "In our tests on 54 crystals with direct gaps over 1.2 eV, it missed the refractive index measured below the gap by 3% on average, while Abbe numbers were about a quarter too high, and absorption near the edge was often only half the measured."}, "notes": ["The onsets share the error of HSE06's gap. In our tests on 150 semiconductors to which it gave 1 to 4 eV, HSE06 missed the measured gap by 0.3 eV on average, and was up to about 1 eV too narrow in ionic ones."], "caution": "Some of these results are doubtful; see the notes after them.", "values": {"refractive_index_at_long_wavelengths": 2.61, "electronic_permittivity": 6.82, "refractive_index_at_589_nm": 3.5, "refractive_index_at_589_nm_by_polarisation": {"across c": 3.21, "along c": 4.04}, "birefringence_at_long_wavelengths": 0.134, "birefringence_at_589_nm": 0.827, "abbe_number": null, "onset_of_direct_absorption_at_1_per_μm_eV": 1.7, "onset_above_band_gap_eV": 0.27, "onset_of_direct_absorption_at_10_per_μm_eV": 2.12, "direct_absorption_at_589_nm_per_μm": 8.7, "efficiency_of_an_ideal_solar_cell_0.5_μm_thick_by_direct_absorption_percent": 24.7}, "structure": {"cell": {"a": 8.194, "c": 21.343}, "sites": [["Ba", "9b", 0.0035, 0.7058, 0], ["Ba", "9b", 0.0102, 0.2955, 0.5011], ["As", "3a", 0, 0, 0.1093], ["P", "3a", 0, 0, 0.396], ["P", "3a", 0, 0, 0.6068], ["P", "3a", 0, 0, 0.8975]], "relaxed_in": "r²SCAN+rVV10", "starting_structure": "a calculated one from the Alexandria database"}, "ground_state": {"method": "r²SCAN+rVV10", "program": "dft", "energy_above_hull_meV_per_atom": 70, "magnetic_order": "none"}, "notes_on_the_results": {"notes": ["Every transition is moved up by 0.38 eV, which makes the least direct gap 1.53 eV, as in HSE06. The band gap in HSE06 is 1.43 eV, and without phonons nothing is absorbed between the two.", "The transition across r²SCAN+rVV10's least direct gap, at Γ, is weak: its Kane energy 2|p|²/m is 0.31 eV, as a mean over polarisations (0.47 across c and 0.00 along c). That is summed over the 2 transitions within about 0.03 eV of the lowest. The first transition at that point whose mean Kane energy is 1 eV or more lies 0.19 eV higher.", "The polarisations' onsets lie close together: their spread, from where one reaches 1 per μm to where all do, is 0.03 eV.", "Up to 9 eV, the mean ε₂, smoothed, has peaks of 8.4 at 2.8 eV and 6.4 at 5.4 eV.", "Light of 589 nm lies above the direct gap, so the index there is the real part of a complex one, which we haven't tested and which can change fast with the wavelength. The mean index rises by 0.1481 from 656 to 486 nm, for an Abbe number of 16.9, which doesn't count, since the crystal absorbs at or near those wavelengths.", "Sunlight (AM1.5G) offers 31.5 mA/cm² above the band gap of 1.43 eV, of which a film 500 nm thick on a mirror, with no reflection at its front, absorbs 23.8 by direct transitions. With only the radiative loss of a perfect absorber with that gap, a film's efficiency would be 24.7%.", "The remaining notes are on the crystal's structure and ground state.", "At its size, the gap in r²SCAN+rVV10 is typically 20 to 40% too narrow, by our tests, and can be under half the real one."]}, "run_times": {"this_property": ["HSE06 single point with band energies (10 atoms, 50 k-points, bands at 3 k-points): 51 s on 16 vCPUs (AMD EPYC).", "r²SCAN+rVV10 single point with independent-particle optics, 2 runs (10 atoms, 50 k-points): 50 s (1 k-point for the optics, 49 empty bands) and 11 min (99 empty bands) on 4 vCPUs (AMD EPYC).", "Together these used 61 vCPU-minutes."]}}